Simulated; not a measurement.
{"formula": "Nb2Ru5SnB2", "space_group": "P4/mbm", "property": "orbital make-up of the electronic states", "method": {"name": "r²SCAN, with Löwdin's projections of the states", "program": "our DFT code", "known_error": "In our tests on 61 crystals, our DFT code and VASP agreed within 0.05 eV on a centre and 1 point on a share nine times in ten, but another choice of orbitals often changes a share by 10 to 60% of itself, and typically moves a centre by 0.1 eV, or by 0.3 for an early metal's d and 0.7 for a metal's p."}, "notes": ["Our DFT code projects the states on free atoms' orbitals, made orthogonal by Löwdin's method, and our own script averages over energy, so counts and shares are approximate.", "A shell's centre is the mean energy of the middle 80% of its filled states, over all its element's atoms, and its marks are the means around their 10% and 90% points. Its count includes its share of the bonds, so a formally empty shell has one too.", "Energies are from the Fermi level, and states are counted down to −12 eV, or −17 for Nb 4d, Sn 5s, Sn 5p and B 2p. A shell may have gaps between its marks, so its centre is a mean and needn't be a level. Weight in a distant band can pull a mark far out, and the centre too.", "Densities of states are of both spins, and are converged to about 5%, except beside narrow peaks and in dips. Those at the Fermi level are averaged over about 0.1 eV, so beside a steep edge they take in its tail.", "The rest of the states lies in shells that aren't named, such as most elements' outer s, or in no orbital, as between the atoms. Most metals' empty p shells aren't projected on, so their neighbours' counts and shares take in part of that weight.", "These states are calculated without spin–orbit coupling, which would split Sn 5p."], "values": {"filled_shells": {"Nb 4d": {"electrons_per_atom": 3.9, "centre_eV": -2.75, "lower_mark_eV": -5.5, "upper_mark_eV": -0.6}, "Ru 4d": {"electrons_per_atom": 7.3, "centre_eV": -2.93, "lower_mark_eV": -5.8, "upper_mark_eV": -0.9}, "Sn 5s": {"electrons_per_atom": 1.2, "centre_eV": -8.9, "lower_mark_eV": -10.8, "upper_mark_eV": -5.1}, "Sn 5p": {"electrons_per_atom": 2.6, "centre_eV": -4.23, "lower_mark_eV": -7.4, "upper_mark_eV": -1.7}, "B 2p": {"electrons_per_atom": 2.4, "centre_eV": -4.46, "lower_mark_eV": -6.3, "upper_mark_eV": -1.7}}, "states_at_the_fermi_level_per_eV_per_atom": 0.32, "mean_states_per_eV_per_atom_in_ranges_from_the_fermi_level": {"−1.5 to 0 eV": 0.79, "−0.3 to 0 eV": 0.41, "0 to 0.3 eV": 0.28, "0 to 1.5 eV": 0.57}, "shares_at_the_fermi_level_percent": {"Ru 4d": 45, "Nb 4d": 40, "B 2p": 5, "Sn 5p": 2, "the rest": 9}, "states_at_the_fermi_level_per_eV_per_atom_of_its_element": {"Nb 4d": 0.63, "Ru 4d": 0.29, "Sn 5s": 0.009, "Sn 5p": 0.057, "B 2p": 0.072}}, "structure": {"cell": {"a": 9.43, "c": 3.008}, "sites": [["Nb", "4g", 0.1765, 0.6765, 0], ["Ru", "2c", 0, 0.5, 0.5], ["Ru", "8j", 0.0707, 0.2216, 0.5], ["Sn", "2a", 0, 0, 0], ["B", "4g", 0.3783, 0.8783, 0]], "relaxed_in": "r²SCAN", "starting_structure": "a calculated one from the Alexandria database"}, "ground_state": {"method": "r²SCAN", "program": "our DFT code", "energy_above_hull_meV_per_atom": 0, "magnetic_order": "none"}, "notes_on_the_results": {"notes": ["Within 1.5 eV of the Fermi level the density of states, per eV and atom and averaged over about 0.1 eV, is highest (1.40) at +1.15 eV. Within 1.5 eV of the Fermi level it is lowest (0.12) at +0.65 eV."]}, "run_times": {"this_property": ["Our DFT code, r²SCAN single point with density of states (20 atoms, 192 k-points, 1,078-point k-mesh for the density of states): 51 s on 16 vCPUs (AMD EPYC)."]}}